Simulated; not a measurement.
{"series": "A molecule parts over two of the surface's atoms (the etchant: HCl; the surface: GaN(0001), with NH₂ on three in four of the top Ga atoms and NH₃ on the rest; the atoms to which its halves are drawn: Ga and NH₂)", "what_changes": "the proton's relay", "about": "These values are gathered from the members' own records, and the series may have further members that aren't given here. A pair of members is compared in the methods that have both. The methods disagree on it if two put it in opposite orders, each by more than any stated margin, and it's otherwise too close to tell if one is within that margin. Signs are counted likewise. A percentage is null where the mean size is within the margin. Agreement between methods doesn't show that they're right.", "quantities": [{"quantity": "the barrier from the lowest earlier minimum on the surface to the saddle, in eV", "methods_and_checks": ["Plane-wave PAW DFT on slabs in the DFT code, with no zero-point terms. A learned potential proposed the structures, r²SCAN+rVV10 converged them, and any other method is a single point on those. This sort of step hasn't been checked against measurements. Where 17 saddles from the same search were set against experiments, mostly for small molecules on silicon and metals, r²SCAN+rVV10's energy from the gas was off by 0.38 eV on average (70% of their mean size), and too low in 16. RPBE has no dispersion term, so can put a state that dispersion binds, as it does a large adsorbed molecule, far too high. The methods' agreement is therefore also counted without it."]}, {"quantity": "the saddle's energy from the gas, in eV", "methods_and_checks": ["Plane-wave PAW DFT on slabs in the DFT code, with no zero-point terms. A learned potential proposed the structures, r²SCAN+rVV10 converged them, and any other method is a single point on those. This sort of step hasn't been checked against measurements. Where 17 saddles from the same search were set against experiments, mostly for small molecules on silicon and metals, r²SCAN+rVV10's energy from the gas was off by 0.38 eV on average (70% of their mean size), and too low in 16. RPBE has no dispersion term, so can put a state that dispersion binds, as it does a large adsorbed molecule, far too high. The methods' agreement is therefore also counted without it."], "members": [{"member": "H₂O", "note": "Its own record lists a doubt. Its saddle is very loose, or another motion's.", "r²SCAN+rVV10": -0.33, "HSE06-D3(BJ)": -0.31, "rev-vdW-DF2": -0.4, "RPBE": -0.01, "ωB97M-V": -0.16}, {"member": "none", "note": "Its own record lists a doubt. Its path starts with one bond already parted, for which no saddle was located. Its saddle is very loose, or another motion's. In its adsorbed complex a proton is shared or has passed to a base. Its path frees another of the surface's groups than the named one.", "r²SCAN+rVV10": 0.29, "HSE06-D3(BJ)": 0.28, "rev-vdW-DF2": 0.3, "RPBE": 0.71, "ωB97M-V": 0.42}], "agreement": {"margin": 0.03, "all methods but RPBE": {"on_each_member's_sign": {"agree": 2, "disagree": 0}, "on_each_pair's_order": {"agree": 1, "disagree": 0}}, "all methods": {"on_each_member's_sign": {"agree": 1, "disagree": 0, "too_close_to_tell": 1}, "on_each_pair's_order": {"agree": 1, "disagree": 0}}, "HSE06-D3(BJ) against r²SCAN+rVV10": {"on_each_member's_sign": {"agree": 2, "disagree": 0}, "on_each_pair's_order": {"agree": 1, "disagree": 0}, "mean_difference": 0.005, "mean_absolute_difference_as_percent_of_the_mean_size": 4.8, "mean_absolute_difference_in_changes_between_members_as_percent_of_their_mean_size": 4.8}, "rev-vdW-DF2 against r²SCAN+rVV10": {"on_each_member's_sign": {"agree": 2, "disagree": 0}, "on_each_pair's_order": {"agree": 1, "disagree": 0}, "mean_difference": -0.03, "mean_absolute_difference_as_percent_of_the_mean_size": 12.9, "mean_absolute_difference_in_changes_between_members_as_percent_of_their_mean_size": 12.9}, "ωB97M-V against r²SCAN+rVV10": {"on_each_member's_sign": {"agree": 2, "disagree": 0}, "on_each_pair's_order": {"agree": 1, "disagree": 0}, "mean_difference": 0.15, "mean_absolute_difference_as_percent_of_the_mean_size": 48.4, "mean_absolute_difference_in_changes_between_members_as_percent_of_their_mean_size": 6.5}, "RPBE against r²SCAN+rVV10": {"on_each_member's_sign": {"agree": 1, "disagree": 0, "too_close_to_tell": 1}, "on_each_pair's_order": {"agree": 1, "disagree": 0}, "mean_difference": 0.37, "mean_absolute_difference_as_percent_of_the_mean_size": 119.4, "mean_absolute_difference_in_changes_between_members_as_percent_of_their_mean_size": 16.1}}}, {"quantity": "the adsorption energy, in eV", "methods_and_checks": ["Plane-wave PAW DFT on slabs in the DFT code, with no zero-point terms. A learned potential proposed the structures, r²SCAN+rVV10 converged them, and any other method is a single point on those. This sort of step hasn't been checked against measurements. Where 17 saddles from the same search were set against experiments, mostly for small molecules on silicon and metals, r²SCAN+rVV10's energy from the gas was off by 0.38 eV on average (70% of their mean size), and too low in 16. RPBE has no dispersion term, so can put a state that dispersion binds, as it does a large adsorbed molecule, far too high. The methods' agreement is therefore also counted without it."]}, {"quantity": "the reaction energy, in eV", "methods_and_checks": ["Plane-wave PAW DFT on slabs in the DFT code, with no zero-point terms. A learned potential proposed the structures, r²SCAN+rVV10 converged them, and any other method is a single point on those. This sort of step hasn't been checked against measurements. Where 17 saddles from the same search were set against experiments, mostly for small molecules on silicon and metals, r²SCAN+rVV10's energy from the gas was off by 0.38 eV on average (70% of their mean size), and too low in 16. RPBE has no dispersion term, so can put a state that dispersion binds, as it does a large adsorbed molecule, far too high. The methods' agreement is therefore also counted without it. A relay comes back unchanged, so it can't change this energy. Any differences here only show which forms of the surface and the product each case's search found."], "members": [{"member": "H₂O", "note": "Its own record lists a doubt.", "r²SCAN+rVV10": -1.33, "HSE06-D3(BJ)": -1.39, "rev-vdW-DF2": -1.29, "RPBE": -1.27, "ωB97M-V": -1.34}, {"member": "none", "note": "Its own record lists a doubt. In its adsorbed complex a proton is shared or has passed to a base. Its path frees another of the surface's groups than the named one. It's to the lowest product found.", "r²SCAN+rVV10": -1.33, "HSE06-D3(BJ)": -1.39, "rev-vdW-DF2": -1.29, "RPBE": -1.27, "ωB97M-V": -1.34}], "agreement": {"margin": 0.03, "all methods but RPBE": {"on_each_member's_sign": {"agree": 2, "disagree": 0}, "on_each_pair's_order": {"agree": 0, "disagree": 0, "too_close_to_tell": 1}}, "all methods": {"on_each_member's_sign": {"agree": 2, "disagree": 0}, "on_each_pair's_order": {"agree": 0, "disagree": 0, "too_close_to_tell": 1}}, "HSE06-D3(BJ) against r²SCAN+rVV10": {"on_each_member's_sign": {"agree": 2, "disagree": 0}, "on_each_pair's_order": {"agree": 0, "disagree": 0, "too_close_to_tell": 1}, "mean_difference": -0.06, "mean_absolute_difference_as_percent_of_the_mean_size": 4.5, "mean_absolute_difference_in_changes_between_members_as_percent_of_their_mean_size": null}, "rev-vdW-DF2 against r²SCAN+rVV10": {"on_each_member's_sign": {"agree": 2, "disagree": 0}, "on_each_pair's_order": {"agree": 0, "disagree": 0, "too_close_to_tell": 1}, "mean_difference": 0.04, "mean_absolute_difference_as_percent_of_the_mean_size": 3.0, "mean_absolute_difference_in_changes_between_members_as_percent_of_their_mean_size": null}, "ωB97M-V against r²SCAN+rVV10": {"on_each_member's_sign": {"agree": 2, "disagree": 0}, "on_each_pair's_order": {"agree": 0, "disagree": 0, "too_close_to_tell": 1}, "mean_difference": -0.01, "mean_absolute_difference_as_percent_of_the_mean_size": 0.8, "mean_absolute_difference_in_changes_between_members_as_percent_of_their_mean_size": null}, "RPBE against r²SCAN+rVV10": {"on_each_member's_sign": {"agree": 2, "disagree": 0}, "on_each_pair's_order": {"agree": 0, "disagree": 0, "too_close_to_tell": 1}, "mean_difference": 0.06, "mean_absolute_difference_as_percent_of_the_mean_size": 4.5, "mean_absolute_difference_in_changes_between_members_as_percent_of_their_mean_size": null}}}]}